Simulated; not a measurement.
{"formula": "C12H14Br2CdN2", "space_group": "P2_1/c", "property": "orbital make-up of the electronic states", "method": {"name": "r²SCAN+rVV10, with Löwdin's projections of the states", "program": "our DFT code", "known_error": "In our tests on 61 crystals, our DFT code and VASP agreed within 0.05 eV on a centre and 1 point on a share nine times in ten, but another choice of orbitals often changes a share by 10 to 60% of itself, and typically moves a centre by 0.1 eV, or by 0.3 for an early metal's d and 0.7 for a metal's p."}, "notes": ["Our DFT code projects the states on free atoms' orbitals, made orthogonal by Löwdin's method, and our own script averages over energy, so counts and shares are approximate.", "A shell's centre is the mean energy of the middle 80% of its filled states, over all its element's atoms, and its marks are the means around their 10% and 90% points. Its count includes its share of the bonds, so a formally empty shell has one too.", "What a shell has below the lowest energy that is counted, as in the 2s bands of N, O and F, is left out, so its count can be short.", "In our tests against measurement (in arXiv:1505.05245 and arXiv:2007.11150), r²SCAN put the d states of Zn and Cd 1.6 to 3.2 eV too high.", "Energies are from the valence-band top, and states are counted down to −12 eV, or −17 for Cd 4d. A shell may have gaps between its marks, so its centre is a mean and needn't be a level. Weight in a distant band can pull a mark far out, and the centre too.", "The shares of the highest filled and the lowest empty state are means over any states that are degenerate with them. Those within 0.3 eV can differ, since a flatter band nearby can outweigh that state.", "The rest of the states lies in shells that aren't named, such as most elements' outer s, or in no orbital, as between the atoms. Most metals' empty p shells aren't projected on, so their neighbours' counts and shares take in part of that weight.", "These states are calculated without spin–orbit coupling, which would split Br 4p.", "The remaining notes are on the crystal's structure and ground state.", "The gap in r²SCAN+rVV10 is typically 20 to 30% too narrow, by our tests."], "structure": {"cell": {"a": 3.902, "b": 14.776, "c": 11.539, "beta": 87.96}, "sites": [["N", "4e", -0.0011, 0.1573, 0.9529], ["H", "4e", -0.0536, 0.0897, 0.3732], ["H", "4e", 0.033, 0.0768, 0.6214], ["H", "4e", 0.2317, 0.6301, 0.7005], ["H", "4e", 0.2754, 0.7065, 0.2576], ["H", "4e", 0.2279, 0.1958, 0.103], ["H", "4e", 0.3668, 0.1513, 0.6551], ["H", "4e", 0.4223, 0.0734, 0.5397], ["Cd", "2a", 0, 0, 0], ["C", "4e", -0.0389, 0.1606, 0.3969], ["C", "4e", 0.1369, 0.6837, 0.6463], ["C", "4e", 0.1609, 0.726, 0.1772], ["C", "4e", 0.1163, 0.2207, 0.0242], ["C", "4e", 0.1038, 0.1869, 0.5007], ["C", "4e", 0.239, 0.1189, 0.5836], ["Br", "4e", 0.5129, 0.5322, 0.3321]], "relaxed_in": "r²SCAN+rVV10", "starting_structure": "a measured one from the Crystallography Open Database"}, "values": {"filled_shells": {"N 2p": {"electrons_per_atom": 3.5, "centre_eV": -4.1, "lower_mark_eV": -8.8, "upper_mark_eV": -1.1}, "H 1s": {"electrons_per_atom": 0.7, "centre_eV": -5.44, "lower_mark_eV": -9.4, "upper_mark_eV": -2.9}, "Cd 4d": {"electrons_per_atom": 10.0, "centre_eV": -6.78, "lower_mark_eV": -7.0, "upper_mark_eV": -6.2}, "C 2p": {"electrons_per_atom": 2.9, "centre_eV": -4.85, "lower_mark_eV": -9.3, "upper_mark_eV": -1.3}, "Br 4p": {"electrons_per_atom": 5.7, "centre_eV": -1.11, "lower_mark_eV": -2.8, "upper_mark_eV": -0.5}}, "shares_within_0.3_eV_of_the_valence_band_top_percent": {"Br 4p": 90, "Cd 4d": 4, "N 2p": 3, "C 2p": 2, "the rest": 1}, "shares_within_0.3_eV_of_the_conduction_band_bottom_percent": {"C 2p": 66, "N 2p": 25, "H 1s": 2, "the rest": 6}, "shares_of_the_highest_filled_state_percent": {"Br 4p": 92, "Cd 4d": 4, "N 2p": 2, "C 2p": 1, "the rest": 1}, "shares_of_the_lowest_empty_state_percent": {"C 2p": 65, "N 2p": 25, "H 1s": 3, "Br 4p": 1, "the rest": 6}}, "ground_state": {"method": "r²SCAN+rVV10", "program": "our DFT code", "energy_above_hull_meV_per_atom": 147, "magnetic_order": "none"}, "notes_on_the_results": {"notes": ["The remaining notes are on the crystal's structure and ground state.", "Its volume ends 6% smaller than in the measured structure from which it began. The calculation leaves out thermal and zero-point expansion."]}, "run_times": {"this_property": ["Our DFT code, r²SCAN+rVV10 single point with density of states (62 atoms, 63 k-points, 280-point k-mesh for the density of states): 1.9 min on 16 vCPUs (AMD EPYC)."]}}